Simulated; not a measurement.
{"formula": "Cs3Ag2I7", "space_group": "I4/mmm", "property": "relaxed structure and formation energy", "method": {"name": "r²SCAN+rVV10", "program": "dft"}, "notes": ["A learned potential took the relaxation's first steps, and DFT finished it. No distortion of lower symmetry was looked for, except any that an order of spins or orbitals brings, so the crystal may be unstable against one.", "The values with spin–orbit coupling rest on a further run, with no atom moved. All the others leave it out.", "The hull is built from a list of measured and predicted phases of these elements, in the same method. Most of those were relaxed by a learned potential and then loosely by DFT, which in a few left the potential's cell as it was.", "In our tests the cohesive energies of 22 transition metals missed by 0.4 eV per atom on average, and a compound carries its elements' errors in proportion.", "The states at the Fermi level are averaged over about 0.1 eV.", "A label such as Cs1 counts that element's sites, in the structure's order.", "The formation energy is relative to bcc Cs, fcc Ag and solid I₂.", "Our list of phases has no other structure of this formula, so none was compared."], "caution": "Some of these results are doubtful; see the notes after them.", "values": {"formation_energy_eV_per_atom": -1.005, "energy_above_hull_meV_per_atom": 8, "cohesive_energy_eV_per_atom": 2.58, "band_gap_eV": 0.0, "states_at_fermi_level_per_eV_per_atom": 0.23, "unenhanced_sommerfeld_coefficient_mJ_per_K2_per_mol_of_atoms": 0.54, "density_g_per_cm3": 5.0, "volume_Å3_per_atom": 41.6, "magnetic_order": "none", "formation_energy_with_spin_orbit_eV_per_atom": -0.999, "band_gap_with_spin_orbit_eV": 0.0, "states_at_fermi_level_with_spin_orbit_per_eV_per_atom": 0.26, "dimensions_of_bonding": 3, "is_polar": false, "nearest_neighbours_Å": {"Ag–I": 2.89, "Cs–I": 3.8}, "neighbours": {"Cs1": "12 I (8 at 3.98 and 4 at 4.08 Å) [CsI₁₂ cuboctahedron]", "Cs2": "9 I (1 at 3.80, 4 at 3.91 and 4 at 4.10 Å)", "Ag": "6 I (5 at 2.89 and 1 at 2.91 Å) [AgI₆ octahedron, angles 87 to 93°]", "I1": "2 Ag at 2.91 Å (180° apart) and 4 Cs at 4.08 Å", "I2": "1 Ag at 2.89 Å and 5 Cs (1 at 3.80 and 4 at 4.10 Å)", "I3": "2 Ag at 2.89 Å (173° apart) and 4 Cs (2 at 3.91 and 2 at 3.98 Å)"}, "lowest_mixture_of_other_formulas": [{"formula": "CsI3", "space_group": "Pnma", "share_of_atoms": 0.333, "formation_energy_eV_per_atom": -0.954, "structure_is_from": "the Materials Project"}, {"formula": "CsAg2I3", "space_group": "Pnma", "share_of_atoms": 0.333, "formation_energy_eV_per_atom": -0.788, "structure_is_from": "the Materials Project"}, {"formula": "Cs2AgI3", "space_group": "Pnma", "share_of_atoms": 0.333, "formation_energy_eV_per_atom": -1.296, "structure_is_from": "the Materials Project"}], "energy_above_that_mixture_meV_per_atom": 8}, "structure": {"cell": {"a": 5.772, "c": 29.963}, "sites": [["Cs", "2a", 0, 0, 0], ["Cs", "4e", 0, 0, 0.1794], ["Ag", "4e", 0, 0, 0.4028], ["I", "2b", 0, 0, 0.5], ["I", "4e", 0, 0, 0.3062], ["I", "8g", 0, 0.5, 0.0913]], "relaxed_in": "r²SCAN+rVV10", "before_relaxation": {"source": "a calculated one from the Alexandria database", "space_group": "I4/mmm", "cell": {"a": 5.89, "c": 30.639}, "sites": [["Cs", "2a", 0, 0, 0], ["Cs", "4e", 0, 0, 0.1794], ["Ag", "4e", 0, 0, 0.4032], ["I", "2b", 0, 0, 0.5], ["I", "4e", 0, 0, 0.3078], ["I", "8g", 0, 0.5, 0.0913]]}}, "notes_on_the_results": {"notes": ["Through its 6 I, Ag shares corners with 5 Ag (Ag–I–Ag 173 to 180°). That count leaves out Cs.", "The relaxed crystal is itself among the listed phases, one from Alexandria.", "No lower state came from starting with parallel or opposed spins.", "Its electrons could fill whole bands, but these overlap the next by at least 1.40 eV.", "By the formula's charges, there are holes on its Ag or its anions, which r²SCAN+rVV10 may spread too far. So the real crystal may have moments or a gap, as most other salts with such holes do in our calculations."], "on_the_method": {"known_error": "On compounds with a large volume per atom in our tests, it missed measured formation enthalpies by 0.06 eV per atom and volumes by 1.7% on average. Its competing phases and elements may have used any of our builds. Put on one zero, their energies agreed within 0.13 meV per atom in nine of ten, but about one magnetic run in fifty ended in another state."}}, "run_times": {"relaxation_and_ground_state": ["The learned potential PET-MAD, first guess at the structure, which DFT may not use (12 atoms): 11 s on 4 vCPUs (Intel Xeon).", "r²SCAN+rVV10 single point, 9 runs (12 atoms): from 15 s (25 k-points, spin-polarised) to 41 s (49 k-points, spin-polarised, light settings) on 4 vCPUs (Intel Xeon), summing to 3.7 min.", "r²SCAN+rVV10 single point, 8 runs (24 atoms, spin-polarised, light settings): from 9 s (25 k-points) to 35 s (32 k-points) on 16 vCPUs, summing to 2.6 min.", "r²SCAN+rVV10 relaxation, 2 runs (12 atoms): 10 s (243 k-points, 2 steps) and 28 s (100 k-points, 6 steps) on 16 vCPUs.", "r²SCAN+rVV10 single point with band energies (12 atoms, 100 k-points, bands at 60 k-points): 12 s on 16 vCPUs (AMD EPYC).", "r²SCAN+rVV10 single point with density of states (12 atoms, 49 k-points, 392-point k-mesh for the density of states): 11 s on 16 vCPUs (AMD EPYC).", "r²SCAN+rVV10+SOC single point with density of states (12 atoms, 49 k-points, 392-point k-mesh for the density of states): 33 s on 16 vCPUs (AMD EPYC).", "Together these used 82 vCPU-minutes."]}}